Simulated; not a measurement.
{"series": "Reduction of M(IV) with 1 × chloride, at a net charge of +3, to M(III), with no proton", "what_changes": "the element M", "about": "These values are gathered from the members' own records, and the series may have further members that aren't given here. A pair of members is compared in the methods that have both. The methods disagree on it if two put it in opposite orders, each by more than any stated margin, and it's otherwise too close to tell if one is within that margin. Signs are counted likewise. A percentage is null where the mean size is within the margin. Agreement between methods doesn't show that they're right.", "quantities": [{"quantity": "standard potential against the hydrogen electrode, in V, with 12 outer waters", "methods_and_checks": ["Single points in def2-TZVPD and SMD water, with any CCSD(T) in a local approximation (DLPNO) and near its basis limit, on B3LYP-D4's structures and vibrations of the lowest forms that a learned potential proposed, at 25 °C. Any CCSD(T) has ωB97M-V's outer waters. All methods share their arrangements, which scatter by about 6 kJ/mol a solute, so small differences between members may be chance. Against 76 potentials that were measured, or follow from measured constants, ωB97M-V's values with 12 outer waters were 0.20 V off on average (34% of their mean size), with a mean error of +0.12. The other methods' average misses were: PBE0-D3(BJ) 0.19, r²SCAN-D4 0.31, CCSD(T) 0.08 (on 12). Between like-charged cases that differ only in the ion or the ligand, the 104 changes were off by 35% of their measured mean size, and 96% of the 83 of 0.2 V or more had the right sign. Within one oxidation state, the 46 changes were off by 14% of their measured mean size, and 100% of the 35 of 0.2 V or more had the right sign. The check of ωB97M-V, whose marks were 0.3 V, 50% and 85%, was passed."], "members": [{"member": "Ti", "note": "[TiCl(H₂O)₅]³⁺ + e⁻ ⇌ [TiCl(H₂O)₅]²⁺.", "ωB97M-V": 0.88, "PBE0-D3(BJ)": 0.58, "r²SCAN-D4": -0.03}, {"member": "Ce", "note": "[CeCl(H₂O)₇]³⁺ + e⁻ ⇌ [CeCl(H₂O)₇]²⁺.", "ωB97M-V": 2.04, "PBE0-D3(BJ)": 2.03, "r²SCAN-D4": 0.97}, {"member": "Ir", "note": "[IrCl(H₂O)₅]³⁺ + e⁻ ⇌ [IrCl(H₂O)₅]²⁺. Its record lists a doubt.", "ωB97M-V": 2.07, "PBE0-D3(BJ)": 1.8, "r²SCAN-D4": 1.45}], "agreement": {"margin": 0.05, "all methods": {"on_each_member's_sign": {"agree": 2, "disagree": 0, "too_close_to_tell": 1}, "on_each_pair's_order": {"agree": 2, "disagree": 1}}, "PBE0-D3(BJ) against ωB97M-V": {"on_each_member's_sign": {"agree": 3, "disagree": 0}, "on_each_pair's_order": {"agree": 2, "disagree": 0, "too_close_to_tell": 1}, "mean_difference": -0.193, "mean_absolute_difference_as_percent_of_the_mean_size": 11.6, "mean_absolute_difference_in_changes_between_members_as_percent_of_their_mean_size": 24.4}, "r²SCAN-D4 against ωB97M-V": {"on_each_member's_sign": {"agree": 2, "disagree": 0, "too_close_to_tell": 1}, "on_each_pair's_order": {"agree": 2, "disagree": 0, "too_close_to_tell": 1}, "mean_difference": -0.867, "mean_absolute_difference_as_percent_of_the_mean_size": 52.1, "mean_absolute_difference_in_changes_between_members_as_percent_of_their_mean_size": 37.8}}}, {"quantity": "standard potential against the hydrogen electrode, in V, with no outer waters", "methods_and_checks": ["Single points in def2-TZVPD and SMD water, with any CCSD(T) in a local approximation (DLPNO) and near its basis limit, on B3LYP-D4's structures and vibrations of the lowest forms that a learned potential proposed, at 25 °C. Each species' form was chosen by ωB97M-V, allowing for outer waters, and so needn't be its lowest without them, or in another method. Against 76 potentials that were measured, or follow from measured constants, ωB97M-V's values with no outer waters were 0.47 V off on average (83% of their mean size), with a mean error of +0.43. The other methods' average misses were: PBE0-D3(BJ) 0.36, r²SCAN-D4 0.27, LC-ωPBE-D3(BJ) 0.44, CCSD(T) 0.29 (on 12). Between like-charged cases that differ only in the ion or the ligand, the 104 changes were off by 29% of their measured mean size, and 99% of the 83 of 0.2 V or more had the right sign. Within one oxidation state, the 46 changes were off by 18% of their measured mean size, and 100% of the 35 of 0.2 V or more had the right sign. The check of ωB97M-V, whose marks were 0.3 V, 50% and 85%, was missed."], "members": [{"member": "Ti", "note": "[TiCl(H₂O)₅]³⁺ + e⁻ ⇌ [TiCl(H₂O)₅]²⁺.", "ωB97M-V": 2.25, "PBE0-D3(BJ)": 1.92, "r²SCAN-D4": 1.41, "LC-ωPBE-D3(BJ)": 2.23}, {"member": "Ce", "note": "[CeCl(H₂O)₇]³⁺ + e⁻ ⇌ [CeCl(H₂O)₇]²⁺.", "ωB97M-V": 2.68, "PBE0-D3(BJ)": 2.47, "r²SCAN-D4": 1.51, "LC-ωPBE-D3(BJ)": 2.98}, {"member": "Ir", "note": "[IrCl(H₂O)₅]³⁺ + e⁻ ⇌ [IrCl(H₂O)₅]²⁺. Its record lists a doubt.", "ωB97M-V": 3.04, "PBE0-D3(BJ)": 2.63, "r²SCAN-D4": 2.33, "LC-ωPBE-D3(BJ)": 2.78}], "agreement": {"margin": 0.05, "all methods": {"on_each_member's_sign": {"agree": 3, "disagree": 0}, "on_each_pair's_order": {"agree": 2, "disagree": 1}}, "PBE0-D3(BJ) against ωB97M-V": {"on_each_member's_sign": {"agree": 3, "disagree": 0}, "on_each_pair's_order": {"agree": 3, "disagree": 0}, "mean_difference": -0.317, "mean_absolute_difference_as_percent_of_the_mean_size": 11.9, "mean_absolute_difference_in_changes_between_members_as_percent_of_their_mean_size": 25.3}, "r²SCAN-D4 against ωB97M-V": {"on_each_member's_sign": {"agree": 3, "disagree": 0}, "on_each_pair's_order": {"agree": 3, "disagree": 0}, "mean_difference": -0.907, "mean_absolute_difference_as_percent_of_the_mean_size": 34.1, "mean_absolute_difference_in_changes_between_members_as_percent_of_their_mean_size": 58.2}, "LC-ωPBE-D3(BJ) against ωB97M-V": {"on_each_member's_sign": {"agree": 3, "disagree": 0}, "on_each_pair's_order": {"agree": 2, "disagree": 1}, "mean_difference": 0.00667, "mean_absolute_difference_as_percent_of_the_mean_size": 7.3, "mean_absolute_difference_in_changes_between_members_as_percent_of_their_mean_size": 70.9}}}]}